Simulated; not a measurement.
{"formula": "MnTa2Te6", "space_group": "C2/m", "property": "surface energy and work function", "of": {"face": "(2 0 -1)", "termination": "Te, with 2 Te at 0.50 Å beneath it as cut"}, "method": {"name": "r²SCAN+rVV10 on a slab", "program": "dft", "known_error": "In our r²SCAN tests on four faces of Fe and Ni, work functions were 0.25 to 1.0 eV too low, and Fe's mean surface energy matched measurement; other magnets' are untested."}, "notes": ["The slab was started in the crystal's magnetic order, and no other was tried at the face.", "The surface stress is rough: in our test on one face of a metal, it went from 0.8 to 1.9 N/m with the mesh and the thickness.", "Layers, chains or molecules can stay where the learned potential left them, with forces under the limit, so the outer atoms' moves are unsure.", "The moments are sizes, for each element's outermost atoms, however deep those lie. Each is within a sphere whose radius is about 0.4 of its atom's shortest bond, so a change in that bond at the face changes the value by that alone.", "The cut breaks no bond between nearest neighbours.", "The slab is bare and stoichiometric. A learned potential (PET-OMat) chose its cut and starting positions, from which r²SCAN+rVV10 relaxed it. A reconstruction may have been missed, and no other thickness was tried.", "The values leave out spin–orbit coupling.", "The remaining notes are on the crystal's structure and ground state.", "r²SCAN+rVV10 can give a metal moments that are too large, or that the real one lacks, and can choose the wrong order."], "caution": "The crystal's structure or ground state is in some doubt; see the notes after the results.", "values": {"surface_energy_J_per_m2": 0.22, "cleavage_energy_meV_per_A2": 28.0, "work_function_eV": 5.05, "tensile_surface_stress_averaged_over_directions_N_per_m": 0.6, "outer_atoms_move_out_from_slab_middle_A": {"Te": -0.01}, "moment_within_spheres_of_topmost_atoms_μB": {"Mn": 3.54}, "their_moment_within_spheres_in_the_crystal_μB": {"Mn": 3.51}}, "structure": {"cell": {"a": 14.704, "b": 3.66, "c": 9.34, "beta": 106.9}, "sites": [["Mn", "2a", 0, 0, 0], ["Ta", "4i", 0.3107, 0, 0.6299], ["Te", "4i", 0.0366, 0, 0.3018], ["Te", "4i", 0.3249, 0, 0.3416], ["Te", "4i", 0.3601, 0, 0.9529]], "relaxed_in": "r²SCAN+rVV10", "starting_structure": "a calculated one from the Alexandria database", "slab": {"atoms": 72, "thickness_A": 13.1, "surface_cell": {"a": 11.47, "b": 13.6, "gamma": 109.1}}}, "ground_state": {"method": "r²SCAN+rVV10", "program": "dft", "energy_above_hull_meV_per_atom": 21, "magnetic_order": "antiferromagnetic", "kind_of_order_is_decided_in_this_method": false}, "notes_on_the_results": {"notes": ["The remaining notes are on the crystal's structure and ground state.", "The magnetic order is undecided, since the lowest states are too close to rank with confidence.", "In its magnetic order, a distortion shifts atoms by up to 0.03 Å, which is averaged out in the structure that is given."]}, "run_times": {"this_property": ["The learned potential PET-OMat, first guess at the structure, which DFT may not use (36 atoms): 15 s on 4 vCPUs (Intel Xeon).", "The learned potential PET-OMat, screening and relaxations of candidate slabs (at most 96 atoms, 4 faces): 4.3 min on 16 vCPUs (AMD EPYC).", "r²SCAN+rVV10 relaxation in a fixed cell (72 atoms, 12 k-points, spin-polarised, cell with vacuum, 7 steps): 7.0 min on 16 vCPUs (AMD EPYC).", "r²SCAN+rVV10 single point, 2 runs (spin-polarised): 2.1 min (36 atoms, 200 k-points) and 4.1 min (72 atoms, 20 k-points, cell with vacuum) on 16 vCPUs.", "Together these used 4.7 vCPU-hours."]}}